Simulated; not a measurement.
{"formula": "C", "space_group": "P6_3/mmc", "property": "dilute substitutional solute", "of": {"solute": "Ag"}, "method": {"name": "r²SCAN+rVV10 supercell, relaxed in a fixed cell and corrected for its strain", "program": "dft", "known_error": "In pure non-magnetic metals, plain r²SCAN missed 22 measured heats of solution by 0.13 eV on average and up to 0.5, 32 changes of volume by 0.6 Å³ and up to 3.8, with transition metals' the worst, and 18 bindings with a vacancy by 0.07 eV and up to 0.2, and all three heats at saturation were 0.3 to 0.7 eV too high."}, "notes": ["One atom of Ag took the place of one of C in a supercell of 80 atoms that repeats every 9.3 Å, and the atoms were relaxed in the fixed cell. Each of two unlike sites was calculated.", "No site between the atoms was calculated. Each relaxation kept its starting symmetry, so a lower form with less would have been missed. Zero-point motion and the entropy of vibrations are left out.", "An element's sites are numbered in the order in which the structure lists them."], "caution": "Some of these results are doubtful; see the notes after them.", "structure": {"cell": {"a": 2.455, "c": 6.679}, "sites": [["C", "2b", 0, 0, 0.25], ["C", "2c", "1/3", "2/3", 0.25]], "relaxed_in": "r²SCAN+rVV10", "starting_structure": "a measured one from the Crystallography Open Database"}, "values": {"replaces": "C", "site": ["C", "2b", 0, 0, 0.25], "heat_of_solution_from_its_element_eV": 8.84, "heat_of_solution_at_saturation_eV": 8.84, "change_of_volume_Å3_per_solute_atom": 5.0, "strongest_binding_with_a_neighbouring_vacancy_eV": 8.8}, "ground_state": {"method": "r²SCAN+rVV10", "program": "dft", "energy_above_hull_meV_per_atom": 0, "magnetic_order": "none"}, "notes_on_the_results": {"notes": ["Its heat of solution on C1 is 8.84 eV, counted from fcc Ag (space group Fm-3m). It would be 8.90 eV on C2. None of the compounds of Ag that were calculated would form first, so the heat at saturation is the same. The higher that is, the less dissolves.", "Relaxing moves the nearest atoms: 3 C by 0.02 to 0.14 Å outwards. By the cell's stress and the host's bulk modulus, each atom of Ag would swell the crystal by 5.0 Å³, or 57% of a mean atom's volume. For the fixed cell's strain, 0.02 eV has been taken off its energy there. The Ag has next to no moment.", "Its binding energy with a vacancy of C2 at 1.42 Å is 8.80 eV, so they attract. There the Ag moves 0.69 Å towards the empty site, which is 48% of the way. That is counted from the solute and the vacancy in cells of their own, with every cell corrected for its strain.", "The whole cell has a net moment of 1.0 μB. The heat is that of this magnetic state, though a real metal may screen such moments, and the functional may overstate them.", "Only the neutral solute was calculated. The host's bands only touch or overlap slightly, so the real crystal may have a gap, and a charged solute may then cost less.", "The remaining notes are on the crystal's structure and ground state.", "The ground state's bands, in r²SCAN+rVV10, touch or overlap only slightly, and that functional can close a real gap."]}, "run_times": {"this_property": ["Choice of a supercell: 2 s on 16 vCPUs (Intel Xeon).", "r²SCAN+rVV10 single point, 10 runs: from 12 s (4 atoms, 4,800 k-points) to 7.5 min (80 atoms, 240 k-points, spin-polarised) on 16 vCPUs (AMD EPYC), summing to 24 min.", "r²SCAN+rVV10 relaxation in a fixed cell, 10 runs (3×3×3 k-mesh): from 40 s (80 atoms, 8 steps) to 2.1 min (80 atoms, spin-polarised, 7 steps) on 16 vCPUs (AMD EPYC), summing to 13 min.", "Together these used 9.9 vCPU-hours.", "Its runs, timed or not, include those on the perfect crystal, but not any shared ones behind its elements' energies and its competing phases."]}}